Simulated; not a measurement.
{"formula": "GaP", "crystal": "GaP", "space_group": "F-43m", "property": "how much a point defect lowers the lattice thermal conductivity", "of": {"defect": "As on Ga's site", "site": "4a (0, 0, 0)", "charge": 2, "unpaired_electrons": 0, "guest's_distance_from_that_site_in_r²SCAN_Å": 0.0, "masses_amu": {"As": 74.9, "Ga": 69.7}, "1e20_per_cm3_as_percent_of_the_atoms": 0.2}, "series": ["Defects on Ga's site in GaP, at a charge of +2, as scatterers of heat", "As on Ga's site in GaP, at each charge, as a scatterer of heat", "As on Ga's site in different crystals, at a charge of +2, as a scatterer of heat"], "method": {"programs": "VASP 6.6.1 for the forces, phono3py 4.13 for three-phonon scattering and the Boltzmann equation, FourPhonon 1.3 for four-phonon scattering, and our own scripts for the sum over the three lowest branches, isotope scattering (by Tamura's formula), relaxations, force constants and T-matrix", "steps": ["The defect's spin and starting structure were taken from a separate search of ours in VASP, among several structures. By that search's energies in r²SCAN, set against HSE06's band edges, this is its stable charge for Fermi levels from 0 to 0.59 eV above the valence-band top, in a gap of 2.26 eV.", "It was relaxed in r²SCAN in supercells of 64 and 216 sites, and from r²SCAN's structure in HSE06 and in PBEsol in 64, each at that method's own lattice constants, in a uniform background charge. Since one k-point can distort a defect in the small supercell, r²SCAN relaxed it there with 4 symmetric ones, and the force that one alone then leaves was taken out of the other two methods' relaxations. Its distances and stretching constants are given for the large supercell in r²SCAN, and for the small one in the other two.", "In each of those, force constants were calculated for the guest and its first neighbours, and for any far-moved or spin-bearing atoms and their neighbours, by moves of ±0.02 Å, with symmetry used for equivalent atoms. In r²SCAN's small supercell that was done for the nearest 17 atoms, out to about the second neighbours, and every method takes the outer ones' part from there. HSE06 and PBEsol take the change from the small supercell to the large one from r²SCAN. Further out, to about 11 Å, the change in the force constants comes from the defect's strain and the pure crystal's third-order constants.", "Each phonon's rate of scattering is the T-matrix's, which holds to all orders for one defect in an endless crystal (after Mingo and others, 2010). It's averaged over the defect's orientations, multiplied by the concentration, and added to the phonon's other rates. A rate that is given for a frequency is a weighted mean over the phonons within about 12% of it, each scaled to it as the fourth power (or within about 20% and as the square, for the pure crystal's). So near a sharp resonance it can be far from the rate at that very frequency. Mass and bonds interfere, so their separate parts don't add up to the whole. A resonance here is a frequency at which one scattering channel's phase shift rises through an odd multiple of π/2, where that channel scatters as strongly as it can. It may be sharp or very broad, and is counted only if the shift goes on by at least 0.1π before it falls back. The shifts are found with the crystal's spectrum smoothed over about 0.2% of its highest frequency, so a resonance that needs a sharper feature of that spectrum, such as a flat band's edge, isn't counted. In 200 tests on coarser grids of frequencies and wavevectors, 96% gave the same result within 3%. In the others the lowest resonance moved by up to 60%, or was found on only one grid.", "The pure crystal was relaxed in each method, at 0 K and with no thermal expansion. HSE06's was relaxed in r²SCAN with the hybrid's change in the forces and stress added, as found in a supercell of 64 atoms.", "Its harmonic force constants come from moving each atom by ±0.02 Å, in r²SCAN in a supercell of 216 atoms. HSE06's and PBEsol's are those, plus the method's own difference from r²SCAN in 64 atoms. Each supercell has one k-point, away from Γ, and a cutoff of 420 eV. The host's Ga has its d shell in the PAW core. The dipoles' long-range part has VASP's Born charges in PBEsol, and the electronic permittivity in r²SCAN from our DFT code. It's multiplied by 1.02 in HSE06 and 0.89 in PBEsol, as fitted to their distant force constants.", "Its third- and fourth-order constants were fitted to the forces in small, randomly shaken supercells, in r²SCAN and in PBEsol. HSE06 has no fit of its own. It takes r²SCAN's, with the third order multiplied by 1.01, the ratio of the two methods' cubic forces in one shaken supercell.", "The conductivity is the lattice's alone, with three-phonon, four-phonon and natural isotope scattering, and is a mean over directions unless one is named. Relaxation times were summed over a mesh of 29,791 wavevectors, except in the three lowest branches, which our own script summed over 6,000 distinct ones that crowd towards Γ. There the three- and four-phonon rates are interpolated, with the three-phonon ones near Γ calculated on meshes two and four times as fine. For longer waves than were calculated, both are taken to fall as the square of the frequency. What the full solution of the Boltzmann equation adds to the relaxation times' result was taken from a mesh of 9,261 wavevectors, and the tunnelling between branches was added."], "known_error": "This method missed our pass mark against measurements at 300 K. For 11 impurities that give few free carriers, r²SCAN's added thermal resistivity is typically off by a factor of 1.6, either way, where the mark was 1.5. The worst three are off by 2.5 to 3, and the conductivity itself typically by 22%. Of 21 pairs of their samples that differ clearly, 15 are in the right order. A twelfth impurity gave no result. It's much worse for dopants that give free carriers. For five in Si, 3C-SiC and GaN, the measured added resistivity is typically four times r²SCAN's, and can be far more, probably because the carriers' own scattering is left out. So these values aren't those of a crystal with that many free carriers. The change in the force constants is cut off beyond the nearest atoms, in every method alike. Against r²SCAN's own forces for a frozen sound wave, on ten dopants, that put the bonds' part of the scattering off by about 10% in the middle of the acoustic band, and by a typical factor of 1.5 (2.7 at worst) at the lowest frequencies tested, either way. Against published calculations of 12 defects, r²SCAN's added resistivity is within 40% for nine. For three shallow dopants it's about two to four times smaller than theirs, which we haven't explained."}, "results": {"r²SCAN": {"mean_conductivity_at_300_K_without_free_carriers_W_per_m_K": {"pure": 103, "1e17 per cm³": 103, "1e18 per cm³": 102, "1e19 per cm³": 99.3, "1e20 per cm³": 80.0, "1e21 per cm³": 41.4}, "defects_per_cm3_that_lower_it_by": {"a tenth": 3.4e+19, "half": 5.4e+20}, "with_1e20_defects_per_cm3": {"fall_at_300_K_percent": 22, "added_thermal_resistivity_at_300_K_m_K_per_kW": 2.8, "conductivity_at_300_K_with_part_of_the_scattering_W_per_m_K": {"the change of mass alone": 102, "the change of the bonds alone": 79.2}, "other_conductivities_W_per_m_K": {"at 200 K": {"pure": 173, "with_defects": 124}, "at 400 K": {"pure": 71.1, "with_defects": 58.6}, "at 600 K": {"pure": 42.1, "with_defects": 37.2}, "with boundaries that limit free paths to 20 nm, at 300 K": {"pure": 8.03, "with_defects": 7.06}, "with boundaries that limit free paths to 100 nm, at 300 K": {"pure": 22.3, "with_defects": 18.0}, "with boundaries that limit free paths to 1000 nm, at 300 K": {"pure": 58.9, "with_defects": 45.2}}, "below_which_half_of_the_heat_is_carried_by_relaxation_times_at_300_K": {"frequency_THz": {"pure": 2.1}, "free_path_nm": {"pure": 770}}, "mean_scattering_rates_of_phonons_at_300_K_per_ns": {"0.5 THz": {"by_the_defects": 0.0017, "by_their_mass_alone": 5.1e-05, "by_their_bonds_alone": 0.0017, "in_the_pure_crystal": 0.77}, "1 THz": {"by_the_defects": 0.03, "by_their_mass_alone": 0.00094, "by_their_bonds_alone": 0.029, "in_the_pure_crystal": 5.0}, "1.5 THz": {"by_the_defects": 0.15, "by_their_mass_alone": 0.0061, "by_their_bonds_alone": 0.16, "in_the_pure_crystal": 3.6}, "2 THz": {"by_the_defects": 0.82, "by_their_mass_alone": 0.031, "by_their_bonds_alone": 0.86, "in_the_pure_crystal": 3.9}, "3 THz": {"by_the_defects": 27, "by_their_mass_alone": 0.54, "by_their_bonds_alone": 28, "in_the_pure_crystal": 28}, "4 THz": {"by_the_defects": 19, "by_their_mass_alone": 0.51, "by_their_bonds_alone": 22, "in_the_pure_crystal": 160}}}, "lowest_resonance": "none up to 4.2 THz, below which over 90% of the pure crystal's heat is carried", "the_guest's_neighbours": [{"to": "4 P", "distance_Å": 2.36, "stretching_constant_eV_per_Å2": 5.6}], "Ga's_neighbours_in_the_pure_crystal": [{"to": "4 P", "distance_Å": 2.37, "stretching_constant_eV_per_Å2": 6.4}], "principal_stiffnesses_against_moving_that_atom_alone_eV_per_Å2": {"As": [12.6, 12.6, 12.6], "Ga in the pure crystal": [10.9, 10.9, 10.9]}}, "HSE06": {"mean_conductivity_at_300_K_without_free_carriers_W_per_m_K": {"pure": 113, "1e17 per cm³": 113, "1e18 per cm³": 113, "1e19 per cm³": 109, "1e20 per cm³": 86.8, "1e21 per cm³": 44.7}, "defects_per_cm3_that_lower_it_by": {"a tenth": 3.2e+19, "half": 5.1e+20}, "with_1e20_defects_per_cm3": {"fall_at_300_K_percent": 23, "added_thermal_resistivity_at_300_K_m_K_per_kW": 2.7, "conductivity_at_300_K_with_part_of_the_scattering_W_per_m_K": {"the change of mass alone": 112, "the change of the bonds alone": 85.9}, "other_conductivities_W_per_m_K": {"at 200 K": {"pure": 189, "with_defects": 134}, "at 400 K": {"pure": 78.3, "with_defects": 63.8}, "at 600 K": {"pure": 46.7, "with_defects": 40.8}, "with boundaries that limit free paths to 20 nm, at 300 K": {"pure": 8.41, "with_defects": 7.3}, "with boundaries that limit free paths to 100 nm, at 300 K": {"pure": 23.6, "with_defects": 18.7}, "with boundaries that limit free paths to 1000 nm, at 300 K": {"pure": 63.2, "with_defects": 47.7}}, "below_which_half_of_the_heat_is_carried_by_relaxation_times_at_300_K": {"frequency_THz": {"pure": 2.1}, "free_path_nm": {"pure": 840}}, "mean_scattering_rates_of_phonons_at_300_K_per_ns": {"0.5 THz": {"by_the_defects": 0.0014, "by_their_mass_alone": 5e-05, "by_their_bonds_alone": 0.0014, "in_the_pure_crystal": 0.75}, "1 THz": {"by_the_defects": 0.025, "by_their_mass_alone": 0.00091, "by_their_bonds_alone": 0.025, "in_the_pure_crystal": 4.4}, "1.5 THz": {"by_the_defects": 0.13, "by_their_mass_alone": 0.0059, "by_their_bonds_alone": 0.14, "in_the_pure_crystal": 3.4}, "2 THz": {"by_the_defects": 0.71, "by_their_mass_alone": 0.029, "by_their_bonds_alone": 0.76, "in_the_pure_crystal": 3.5}, "3 THz": {"by_the_defects": 26, "by_their_mass_alone": 0.52, "by_their_bonds_alone": 27, "in_the_pure_crystal": 24}, "4 THz": {"by_the_defects": 21, "by_their_mass_alone": 0.51, "by_their_bonds_alone": 25, "in_the_pure_crystal": 120}}}, "lowest_resonance": "none up to 4.2 THz, below which over 90% of the pure crystal's heat is carried", "the_guest's_neighbours": [{"to": "4 P", "distance_Å": 2.35, "stretching_constant_eV_per_Å2": 6.5}], "Ga's_neighbours_in_the_pure_crystal": [{"to": "4 P", "distance_Å": 2.37, "stretching_constant_eV_per_Å2": 6.7}], "principal_stiffnesses_against_moving_that_atom_alone_eV_per_Å2": {"As": [13.8, 13.8, 13.8], "Ga in the pure crystal": [11.3, 11.3, 11.3]}}, "PBEsol": {"mean_conductivity_at_300_K_without_free_carriers_W_per_m_K": {"pure": 98.3, "1e17 per cm³": 98.3, "1e18 per cm³": 97.9, "1e19 per cm³": 94.6, "1e20 per cm³": 75.1, "1e21 per cm³": 40.1}, "defects_per_cm3_that_lower_it_by": {"a tenth": 3e+19, "half": 5.3e+20}, "with_1e20_defects_per_cm3": {"fall_at_300_K_percent": 24, "added_thermal_resistivity_at_300_K_m_K_per_kW": 3.1, "conductivity_at_300_K_with_part_of_the_scattering_W_per_m_K": {"the change of mass alone": 97.2, "the change of the bonds alone": 74.4}, "other_conductivities_W_per_m_K": {"at 200 K": {"pure": 168, "with_defects": 117}, "at 400 K": {"pure": 66.4, "with_defects": 54.2}, "at 600 K": {"pure": 38.3, "with_defects": 33.8}, "with boundaries that limit free paths to 20 nm, at 300 K": {"pure": 8.13, "with_defects": 7.05}, "with boundaries that limit free paths to 100 nm, at 300 K": {"pure": 22.0, "with_defects": 17.4}, "with boundaries that limit free paths to 1000 nm, at 300 K": {"pure": 56.3, "with_defects": 42.3}}, "below_which_half_of_the_heat_is_carried_by_relaxation_times_at_300_K": {"frequency_THz": {"pure": 2.0}, "free_path_nm": {"pure": 760}}, "mean_scattering_rates_of_phonons_at_300_K_per_ns": {"0.5 THz": {"by_the_defects": 0.0017, "by_their_mass_alone": 6.2e-05, "by_their_bonds_alone": 0.0017, "in_the_pure_crystal": 0.88}, "1 THz": {"by_the_defects": 0.031, "by_their_mass_alone": 0.0012, "by_their_bonds_alone": 0.031, "in_the_pure_crystal": 3.4}, "1.5 THz": {"by_the_defects": 0.17, "by_their_mass_alone": 0.0082, "by_their_bonds_alone": 0.18, "in_the_pure_crystal": 3.5}, "2 THz": {"by_the_defects": 1.7, "by_their_mass_alone": 0.049, "by_their_bonds_alone": 1.8, "in_the_pure_crystal": 5.6}, "3 THz": {"by_the_defects": 39, "by_their_mass_alone": 0.65, "by_their_bonds_alone": 41, "in_the_pure_crystal": 32}, "4 THz": {"by_the_defects": 25, "by_their_mass_alone": 0.57, "by_their_bonds_alone": 30, "in_the_pure_crystal": 110}}}, "lowest_resonance": "none up to 4 THz, below which over 90% of the pure crystal's heat is carried", "the_guest's_neighbours": [{"to": "4 P", "distance_Å": 2.37, "stretching_constant_eV_per_Å2": 5.7}], "Ga's_neighbours_in_the_pure_crystal": [{"to": "4 P", "distance_Å": 2.37, "stretching_constant_eV_per_Å2": 6.5}], "principal_stiffnesses_against_moving_that_atom_alone_eV_per_Å2": {"As": [12.1, 12.1, 12.1], "Ga in the pure crystal": [10.6, 10.6, 10.6]}}}, "agreement": "At 300 K, 1e20 of these defects per cm³ lower the mean conductivity by 22% in r²SCAN, 23% in HSE06 and 24% in PBEsol. So the methods agree closely on the added resistivity, whose largest value is 1.17 times the smallest. Beside that of the Ga that it replaces, the guest's mean stiffness is 15% higher in r²SCAN, 22% higher in HSE06 and 14% higher in PBEsol. In every method the change of the bonds alone scatters more than that of mass. None of them has a resonance in the range that was searched.", "structure": {"host": {"cell_in_Å": {"r²SCAN": {"a": 5.467}, "HSE06": {"a": 5.463}, "PBEsol": {"a": 5.474}}, "sites_in_r²SCAN": [["Ga", "4a", 0.0, 0.0, 0.0], ["P", "4c", 0.25, 0.25, 0.25]], "starting_structure": "a measured one from the Crystallography Open Database"}, "the_guest's_place_in_r²SCAN_as_fractions_of_the_cell": [0.0, 0.0, 0.0], "nearby_atoms_in_r²SCAN_in_Å_from_the_guest_with_x_along_a_and_y_in_the_plane_of_a_and_b": [["As", 0.0, 0.0, 0.0], ["P", 1.36, 1.36, 1.36], ["P", -1.36, -1.36, 1.36], ["P", -1.36, 1.36, -1.36], ["P", 1.36, -1.36, -1.36], ["Ga", -2.76, -2.76, -0.05], ["Ga", -2.75, -0.05, -2.76], ["Ga", 2.76, -0.05, 2.76], ["Ga", 0.05, -2.76, 2.76], ["Ga", 2.76, -2.76, 0.05], ["Ga", -0.05, -2.76, -2.76], ["Ga", -2.75, 2.76, 0.05], ["Ga", -2.76, 0.05, 2.76], ["Ga", -0.05, 2.76, 2.76], ["Ga", 2.76, 2.76, -0.06], ["Ga", 0.06, 2.76, -2.76], ["Ga", 2.76, 0.06, -2.76]]}, "notes": {"on all the methods": ["These values are for this defect alone, spread at random, with no clusters or precipitates. The higher concentrations may be far more than the crystal can dissolve.", "A charged defect comes with free carriers or with other defects that balance its charge, and their own scattering is left out, as is any heat that carriers conduct. For a shallow dopant, the free carriers can scatter more than the dopant does.", "The charge's pull on the ions is included only within the supercell. In 16 tests in r²SCAN, carrying it on to 11 Å by Coulomb's law typically raised the added resistivity by about 10% (from −4 to +21%), so it's probably a little low here, unless other charges screen that pull. The rates at the lowest frequencies typically rose by half, and at most nearly threefold, while some others fell. In 56 more tests it moved the lowest resonance by over 10% in about a tenth, and at most by a factor of two.", "Spin–orbit coupling is left out.", "In r²SCAN, the added resistivity at 1e20 per cm³ changes by under 0.1% without the finest mesh of wavevectors, by relaxation times, and by 8.1% if the second neighbours' own force constants come from the strain alone.", "The pure crystal's own force constants and scattering rates were calculated once beforehand, in 113 core-hours, which the runs below leave out.", "VASP prints its BRMIX warning once in a charged cell's first, rough run, since that starts from neutral atoms' density. That one is harmless."]}, "run_times": ["r²SCAN relaxation in VASP, 2 runs (64 to 216 atoms): 260 to 763 s each on 32 vCPUs (AMD EPYC, Intel Xeon).", "r²SCAN relaxation in VASP (64 atoms): 62 s on 16 vCPUs (AMD EPYC).", "r²SCAN force constants in VASP (64 atoms): 591 s on 16 vCPUs (AMD EPYC).", "the change in the force constants, and the supercell's stability, 4 runs: 1 to 3 s each on 4 vCPUs (AMD EPYC, Intel Xeon).", "r²SCAN force constants in VASP, 2 runs (216 atoms): 861 to 2,844 s each on 32 vCPUs (AMD EPYC, Intel Xeon).", "the T-matrix, and the Boltzmann equation in phono3py, 3 runs: 330 to 425 s each on 16 vCPUs (AMD EPYC, Intel Xeon).", "the scattering's phase shifts, for any resonances, 3 runs: 103 to 131 s each on 16 vCPUs (AMD EPYC).", "HSE06 relaxation in VASP (64 atoms): 316 s on 16 vCPUs (AMD EPYC).", "HSE06 force constants in VASP (64 atoms): 1,609 s on 16 vCPUs (Intel Xeon).", "PBEsol relaxation in VASP (64 atoms): 44 s on 16 vCPUs (Intel Xeon).", "PBEsol force constants in VASP (64 atoms): 154 s on 16 vCPUs (AMD EPYC)."]}